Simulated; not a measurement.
{"formula": "SrMnO2Br", "space_group": "Cmcm", "property": "electric field gradients and quadrupole couplings", "method": {"name": "r²SCAN+U (U = 1.7 eV on Mn)", "program": "dft", "known_error": "In our tests on 74 crystals, none a known magnet or with a U, 83 quadrupole couplings lay typically 10% from the measured ones, but small ones can be far off, and in four salts with nearly degenerate d orbitals Fe's Mössbauer splittings were mostly 1.6 to 3 times too large."}, "notes": ["The gradients are for atoms at rest. Vzz is the tensor's principal value of largest size. A coupling is the size of eQVzz/h, for the isotope's tabulated quadrupole moment Q (Stone, IAEA, INDC(NDS)-0833, 2021).", "The gradients are those of the magnetic state, whose order, uneven filling of the orbitals or slight distortion can give a site a gradient or an asymmetry that the structure's symmetry forbids. Where it makes a site's atoms differ, the largest is given. An NQR line leaves out the hyperfine field of that order, which would split it.", "The remaining notes are on the crystal's structure and ground state.", "In our tests on oxides, the gap in r²SCAN with a U missed measured ones by 0.5 eV on average, and was about as often too wide as too narrow.", "r²SCAN+U can choose the wrong magnetic order, or give one to a crystal that really has none."], "caution": "The crystal's structure or ground state is in some doubt; see the notes after the results.", "values": {"sites": {"Sr": {"Vzz_1e21_V_per_m2": 2.95, "asymmetry": 0.43, "isotope": "87Sr", "quadrupole_coupling_size_MHz": 21.7, "highest_NQR_line_MHz": 3.57}, "Mn": {"Vzz_1e21_V_per_m2": 10.7, "asymmetry": 0.13, "isotope": "55Mn", "quadrupole_coupling_size_MHz": 85.0, "highest_NQR_line_MHz": 25.4}, "O": {"Vzz_1e21_V_per_m2": -3.42, "asymmetry": 0.39, "isotope": "17O", "quadrupole_coupling_size_MHz": 2.12, "highest_NQR_line_MHz": 0.618}, "Br": {"Vzz_1e21_V_per_m2": 2.2, "asymmetry": 0.2, "Vzz_axis": "along b (towards a neighbouring Mn)", "isotope": "79Br", "quadrupole_coupling_size_MHz": 16.4, "highest_NQR_line_MHz": 8.25}}}, "structure": {"cell": {"a": 5.764, "b": 12.438, "c": 5.478}, "sites": [["Sr", "4c", 0, 0.1136, 0.25], ["Mn", "4c", 0, 0.4921, 0.25], ["O", "8e", 0.2755, 0, 0], ["Br", "4c", 0, 0.7432, 0.25]], "relaxed_in": "r²SCAN+U (U = 1.7 eV on Mn)", "starting_structure": "a calculated one from the Alexandria database"}, "ground_state": {"method": "r²SCAN+U", "program": "dft", "energy_above_hull_meV_per_atom": 0, "magnetic_order": "antiferromagnetic"}, "notes_on_the_results": {"notes": ["By Löwdin's projections, Br's p orbital along the axis of Vzz holds 1.81 electrons, and the two across it 1.83 each on average. These counts move charge from anions to cations, so they compare only between sites with like neighbours, and to about 0.03 electron. In our tests an imbalance of under 0.2 electron followed the gradient poorly.", "The remaining notes are on the crystal's structure and ground state.", "The electrons with a U may settle in several states, and this is the lowest that a search found in this cell."]}, "run_times": {"this_property": ["r²SCAN+U single point with electric field gradients (20 atoms, 120 k-points, spin-polarised): 17 s on 16 vCPUs (AMD EPYC).", "r²SCAN+U single point (20 atoms, 120 k-points, spin-polarised): 49 s on 16 vCPUs (Intel Xeon).", "Together these used 18 vCPU-minutes."]}}